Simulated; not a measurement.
{"formula": "MnGa", "space_group": "R-3m", "property": "electric field gradients and quadrupole couplings", "method": {"name": "r²SCAN", "program": "dft", "known_error": "In our tests on 74 crystals, none a known magnet or with a U, 83 quadrupole couplings lay typically 10% from the measured ones, but small ones can be far off, and in four salts with nearly degenerate d orbitals Fe's Mössbauer splittings were mostly 1.6 to 3 times too large."}, "notes": ["The gradients are for atoms at rest. Vzz is the tensor's principal value of largest size. A coupling is the size of eQVzz/h, for the isotope's tabulated quadrupole moment Q (Stone, IAEA, INDC(NDS)-0833, 2021). A site's number counts its element's sites in the structure's order.", "The remaining notes are on the crystal's structure and ground state.", "A real form can lie above another if it is made at high pressure or temperature. DFT can also misrank two forms, as r²SCAN puts rutile above anatase, and hcp Co above bcc.", "r²SCAN can give a metal moments that are too large, or that the real one lacks, and can choose the wrong order.", "r²SCAN's large moments on Mn made several metals' volumes over 5% too large in our tests."], "caution": "Some of these results are doubtful; see the notes after them.", "values": {"sites": {"Mn1": {"Vzz_1e21_V_per_m2": -3.98, "asymmetry": 0.0, "isotope": "55Mn", "quadrupole_coupling_size_MHz": 31.8, "highest_NQR_line_MHz": 9.53}, "Mn2": {"Vzz_1e21_V_per_m2": 3.53, "asymmetry": 0.61, "isotope": "55Mn", "quadrupole_coupling_size_MHz": 28.1, "highest_NQR_line_MHz": 7.94}, "Mn3": {"Vzz_1e21_V_per_m2": -1.71, "asymmetry": 0.71, "isotope": "55Mn", "quadrupole_coupling_size_MHz": 13.6, "highest_NQR_line_MHz": 3.78}, "Ga1": {"Vzz_1e21_V_per_m2": -2.18, "asymmetry": 0.0, "Vzz_axis": "along c", "isotope": "69Ga", "quadrupole_coupling_size_MHz": 9.0, "highest_NQR_line_MHz": 4.5}, "Ga2": {"Vzz_1e21_V_per_m2": -10.2, "asymmetry": 0.31, "Vzz_axis": "at 16° to its shortest bond (to Mn)", "isotope": "69Ga", "quadrupole_coupling_size_MHz": 42.0, "highest_NQR_line_MHz": 21.3}, "Ga3": {"Vzz_1e21_V_per_m2": -11.2, "asymmetry": 0.58, "Vzz_axis": "towards a neighbouring Mn", "isotope": "69Ga", "quadrupole_coupling_size_MHz": 46.3, "highest_NQR_line_MHz": 24.4}}}, "structure": {"cell": {"a": 12.684, "c": 8.157}, "sites": [["Mn", "3a", 0, 0, 0], ["Mn", "18h", 0.074, 0.926, 0.2503], ["Mn", "18h", 0.1217, 0.8783, 0.5634], ["Ga", "3b", 0, 0, 0.5], ["Ga", "18f", 0.3743, 0, 0], ["Ga", "18h", 0.1157, 0.8843, 0.922]], "relaxed_in": "r²SCAN", "starting_structure": "a calculated one from the Materials Project"}, "ground_state": {"method": "r²SCAN", "program": "dft", "energy_above_hull_meV_per_atom": 67, "magnetic_order": "antiferromagnetic"}, "notes_on_the_results": {"notes": ["By Löwdin's projections, Ga1's p orbital along the axis of Vzz holds 0.99 electrons, and the two across it 0.98 each on average; Ga2's p orbital along the axis of Vzz holds 0.97 electrons, and the two across it 0.71 each on average; Ga3's p orbital along the axis of Vzz holds 0.98 electrons, and the two across it 0.70 each on average. These counts move charge from anions to cations, so they compare only between sites with like neighbours, and to about 0.03 electron. In our tests such counts followed large changes of a gradient, but not always those of about 10%.", "At Mn1, Mn2 and Mn3, a coarser mesh of k-points may change the gradient by up to a quarter, or by 0.04 × 10²¹ V/m² where it is small.", "The gradients are those of the magnetic state, whose order, uneven filling of the orbitals or slight distortion can give a site a gradient or an asymmetry that the structure's symmetry forbids. Where it makes a site's atoms differ, the largest is given. Vzz runs from −11.2 to −10.4 at Ga3, from +3.37 to +3.53 at Mn2 and from −1.71 to +1.64 at Mn3. An NQR line leaves out the hyperfine field of that order, which would split it.", "The remaining notes are on the crystal's structure and ground state.", "The crystal lies 67 meV per atom above another structure of this formula, one from the Materials Project in space group P4/mmm.", "In its magnetic order, a distortion shifts atoms by up to 0.08 Å, which is averaged out in the structure that is given."]}, "run_times": {"this_property": ["r²SCAN single point with electric field gradients, 2 runs (52 atoms, spin-polarised): 8.1 min (108 k-points) and 11 min (128 k-points) on 16 vCPUs (AMD EPYC).", "r²SCAN single point (52 atoms, 112 k-points, spin-polarised): 11 min on 16 vCPUs (AMD EPYC).", "Together these used 8.2 vCPU-hours."]}}